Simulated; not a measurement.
{"formula": "Cu2In2TeS3", "space_group": "C2", "property": "point defect", "of": {"defect": "S vacancy", "site": ["S", "4c", 0.2498, 0.7282, 0.7255]}, "method": {"name": "DD-RSH-CAM supercell at one k-point, with the atoms held where r²SCAN left them after a search in PBEsol, and corrected for its size", "program": "VASP 6.6.1, with our DFT code for the band gap and the permittivities, and pydefect 0.10.1 for the correction", "known_error": "Seven anion vacancies' levels were 0.2 eV from measured ones on average."}, "notes": ["Those differ slightly, which adds to the error of any difference between the runs, and can by itself fail a check.", "The remaining notes are on the crystal's structure and ground state.", "r²SCAN puts Cu's and Ag's filled d levels too high, so such a compound's gap is typically 0.6 to 1.1 eV too narrow, and can close."], "caution": "Some of these results are doubtful; see the notes after them.", "values": {"host_band_gap_eV": 1.33, "stable_charges": [0], "transition_levels": []}, "structure": {"cell": {"a": 12.778, "b": 5.715, "c": 5.678, "beta": 116.22}, "sites": [["Cu", "4c", 0.1382, 0, 0.415], ["In", "4c", 0.1297, 0.4597, 0.8648], ["Te", "2a", 0, 0.7695, 0], ["S", "2b", 0, 0.1974, 0.5], ["S", "4c", 0.2498, 0.7282, 0.7255]], "relaxed_in": "r²SCAN", "starting_structure": "a calculated one from the Open Quantum Materials Database"}, "ground_state": {"method": "r²SCAN", "program": "our DFT code", "energy_above_hull_meV_per_atom": 29, "magnetic_order": "none"}, "notes_on_the_results": {"notes": ["Charges from +2 to −2 were calculated, in a supercell of 48 atoms whose images lie 10.7 Å apart. There, at one mean-value k-point, away from Γ, VASP relaxed 13 defect structures with PBEsol, and then, with r²SCAN, the best at each charge that the defect held. A relaxation stops, often at its first step in the second functional, once it is predicted to gain under 4 meV more in the first or 8 meV in the second, and that gain is counted. One that runs out of steps may have up to 50 meV left. The size correction (after Kumagai and Oba) uses a static permittivity of 11.4 to 12.5 by axis, from our DFT code's perturbation theory with r²SCAN. That functional gives this crystal a direct gap of only 0.34 eV, so the permittivity is a rough one, from a coarse k-mesh that avoids the points of high symmetry. Of two sites it is on the one that is lowest at a charge of +2, by 0.07 eV in PBEsol. Its other charges were started only there, and on another site its levels may differ.", "VASP then ran DD-RSH-CAM on two of the defect's structures and on the perfect cell, with the atoms held. Those are the states that were stable in r²SCAN or might become so, and the hybrid hasn't tested any other charge. The valence-band top is the perfect cell's highest level, moved by r²SCAN's step from its k-point to the true top, and the gap of 1.3 eV is DD-RSH-CAM's by our DFT code. These values leave out spin–orbit coupling, which narrows the ground state's gap by 0.02 eV. DD-RSH-CAM's share of exact exchange falls from 100% at short range to 10% at long range, which is the inverse of the crystal's electronic permittivity, and is half way between at 0.4 Å. In our tests DD-RSH-CAM gives Cu₂O its measured gap, but makes those of CuCl, CuBr and CuI 0.5 to 0.8 eV too wide.", "The defect is neutral at every Fermi level, with no level found in the gap. No positive state was found to be stable in the gap. No negative state was found to be stable in the gap.", "Counting from the valence-band top, the study from r²SCAN's energies, in HSE06's gap of 1.0 eV, has no level in the gap.", "At a charge of 0, its 2 nearest Cu (at first 2.32 Å away) move about 0.7 Å outwards, and its 2 nearest In (at first 2.53 Å away) move about 0.4 Å inwards."]}, "run_times": {"this_property": ["Our DFT code, r²SCAN DFPT permittivity and Born charges with their ground state (8 atoms, 200 k-points, 9×9×9 k-mesh for the density and further k-points of its own for the field's response): 3.0 min on 16 vCPUs (AMD EPYC).", "Our DFT code, RPA@r²SCAN dielectric matrix at one q-point with its ground state (8 atoms, 4 k-points, 776 empty bands, 150 eV screening cutoff): 14 s on 16 vCPUs (AMD EPYC).", "Our DFT code, DD-RSH-CAM single point (8 atoms, 75 k-points): 91 s on 16 vCPUs (AMD EPYC).", "Our DFT code, r²SCAN single point (8 atoms, 48 k-points): 7 s on 4 vCPUs (Intel Xeon 6975P-C).", "Our DFT code, HSE06 single point (8 atoms, 75 k-points): 71 s on 16 vCPUs (AMD EPYC).", "Our DFT code, r²SCAN single point with band energies (8 atoms, 5×5×5 k-mesh, bands at 4 k-points): 12 s on 4 vCPUs (AMD EPYC).", "Our DFT code, r²SCAN DFPT permittivity and Born charges with their ground state (8 atoms, 48 k-points): 5.6 min on 4 vCPUs (Intel Xeon 6975P-C).", "Our DFT code, r²SCAN DFPT Γ-point phonons with their ground state (8 atoms, 48 k-points): 58 min on 4 vCPUs (Intel Xeon 6975P-C).", "pydefect, finite-size charge corrections, 13 runs: 2 to 4 s each on 4 vCPUs, summing to 31 s.", "Its runs, timed or not, include those on the perfect crystal, and the semilocal search for the defect's structures."]}}